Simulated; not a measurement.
{"formula": "Co2ZrGe4O12", "space_group": "P4/nbm", "property": "band gap and magnetic moments under pressure", "method": {"name": "r²SCAN+U (U = 2.3 eV on Co), from cells of slightly less and more volume with the shape and atoms relaxed, at 0 K", "program": "dft", "known_error": "In our tests of r²SCAN on nine mostly stiff crystals without moments, the gap's dE/d ln V was on average 1.0 eV from the measured one and its dE/dP 7 meV per GPa, though a soft crystal's error per GPa can be many times that, and those tests say nothing of a magnet's slopes."}, "notes": ["The remaining notes are on the crystal's structure and ground state.", "In our tests on oxides, the gap in r²SCAN with a U missed measured ones by 0.5 eV on average, and was about as often too wide as too narrow.", "r²SCAN+U can choose the wrong magnetic order, or give one to a crystal that really has none."], "caution": "Some of these results are doubtful; see the notes after them.", "values": {"gap_slope_with_pressure_meV_per_GPa": null, "gap_slope_with_log_volume_eV": null, "least_direct_gap_slope_with_log_volume_eV": null, "log_moment_slope_with_log_volume": 0.02, "hydrostatic_bulk_modulus_GPa": 149}, "structure": {"origin_choice": 2, "cell": {"a": 9.583, "c": 4.789}, "sites": [["Co", "4e", 0, 0, 0], ["Zr", "2a", 0.25, 0.25, 0], ["Ge", "8l", 0.5169, 0.25, 0.5], ["O", "8m", 0.1272, 0.8728, 0.3254], ["O", "16n", 0.0728, 0.1639, 0.2365]], "relaxed_in": "r²SCAN+U (U = 2.3 eV on Co)", "starting_structure": "a calculated one from the Open Quantum Materials Database"}, "ground_state": {"method": "r²SCAN+U", "program": "dft", "energy_above_hull_meV_per_atom": 0, "band_gap_eV": 3.14, "magnetic_order": "antiferromagnetic"}, "notes_on_the_results": {"notes": ["With 2% less and more volume (steps of 0.02 in ln V), and the shape and atoms relaxed, in the same magnetic order, the pressure changes by +3.10 and −2.88 GPa, which is a bulk modulus of 149 GPa. Each 1% of volume changes a by 0.33% and c by 0.34%.", "The r²SCAN+U gap changes by +6 meV when squeezed and by −19 meV when stretched. Those make no single slope. The squeezed side alone gives a dE/d ln V of −0.32 eV and the stretched side −0.93, and neither counts as a result.", "The least direct gap changes by +6 meV when squeezed and by −19 meV when stretched. Those make no single slope. The squeezed side alone gives a dE/d ln V of −0.32 eV and the stretched side −0.93, and neither counts as a result.", "The integral of the spin density's size, which is 0.32 μB per atom, changes by −0.03% when squeezed and by +0.03% when stretched, so d ln m/d ln V is 0.02."]}, "run_times": {"this_property": ["r²SCAN+U relaxation in a fixed cell, 5 runs (38 atoms, 80 k-points, spin-polarised): from 90 s (2 steps) to 3.0 min (4 steps) on 16 vCPUs, summing to 10 min.", "r²SCAN+U single point with band energies, 3 runs (38 atoms, 80 k-points, bands at 52 k-points, spin-polarised): 88 s to 2.0 min each on 16 vCPUs (Intel Xeon), summing to 5.2 min.", "Together these used 4.0 vCPU-hours."]}}